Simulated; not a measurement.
{"title": "Selective deposition: binding and first reactions of MoO₂(acac)₂ [bis(acetylacetonato)dioxomolybdenum] on AlN(0001), with NH₂ on three in four of the top Al atoms and NH₃ on the rest", "notation": "A star marks what is bound to the surface. acac is acetylacetonato.", "series": [{"series": "Selective deposition: MoO₂(acac)₂ [bis(acetylacetonato)dioxomolybdenum] on each surface", "what_changes": "the surface"}, {"series": "Selective deposition: each precursor on AlN(0001), with NH₂ on three in four of the top Al atoms and NH₃ on the rest", "what_changes": "the precursor"}], "method": {"slab": "The slab was cut from the bulk crystal, with 4 bilayers, and H on three in four of the back's N atoms, which fills its bands. The lowest 2 bilayers and those H are held. The best arrangements from annealing with the learned potential PET-MAD-S were at most 0.01 eV lower in DFT. For this record DFT relaxed all but the 57 held atoms of the slab's 144 (Al₄₈N₆₀H₃₆), in a periodic cell of 10.75 by 10.75 Å at 120° (1.00 nm²) that is 35 Å high.", "dft": "Plane-wave PAW DFT, with a cutoff of 540 eV (around which the plane waves fade out), the Γ point alone, Gaussian smearing of 0.01 eV and a dipole correction. Each gas is one molecule in a box, at the same cutoff. Structures were converged on r²SCAN+rVV10's own forces, to 0.03 eV/Å unless a doubt says otherwise, by our optimiser, in which a learned potential only chooses the next point. Each energy is then a single point with a search for lower electronic states, magnetic ones included. The values in HSE06-D3(BJ), optB88-vdW, rev-vdW-DF2 and ωB97M-V are such single points on r²SCAN+rVV10's structures, and not those methods' own minima or saddles.", "search_for_poses": "Poses of the whole molecule were proposed by the learned potential PET-MAD-S 1.6.0 and another learned potential, from 240 starts and by brief heating. DFT relaxed 7 of the lowest. The bound state is the lowest that stayed whole, of those and of the reactions' own starts, and a lower one may exist.", "search_for_reactions": "The sorts of reaction were chosen by rule, from the molecule's groups and the face's sites. Each was searched with the potential PET-MAD (PET-MAD-S 1.6, learned from r²SCAN without spin), with D3(BJ) added, from many docked starts at a few sites of each kind and from the lowest poses, by climbing from half-made bonds and by driving them. A second search with a learned potential proposed further paths. DFT followed the likeliest paths of the likeliest sorts, going by their tops and by how firmly their products are held. A product is its own path's, where one was joined, and a lower one may lie at another site. A saddle has a negative curvature in DFT, and was followed down on both sides. No barrier was searched for between the gas, the bound state and a path's own start. A lower path, or another reaction altogether, may exist.", "warnings": "The optimiser's points go through the program's interface for dynamics, which can warn of a trajectory's energy whenever the search jumps to an unrelated structure. A real change of electronic state at a given structure shows against its single point, and is then listed as a doubt.", "states": "All of these are r²SCAN+rVV10's, unless a key names another method. An atom's number is its place in the cell, and a bonded neighbour is any atom within about 1.3 times the sum of the covalent radii, which at a saddle can be a mere contact. Energies count from the surface before the step, with any arriving gas far away. An imaginary wavenumber is from DFT's curvature along a direction that the optimiser's model gave, so its size is a lower limit. A slab's gap and edges are those of the whole thin slab at its k-points, surface states and underside included, so they aren't the material's own. Where a molecule has no bound empty level, its LUMO is a state of its box. The dipole is the whole cell's, and is positive where its positive end is on top. Positions are those of the molecule and the atoms that hold it, with the vacuum along +z."}, "known_errors": ["This method's transition states missed our check against measurements: r²SCAN+rVV10 put 18 of 19, mostly of small molecules on silicon and metals, lower against the gas than experiments do, and was off by 0.38 eV on average (76% of their mean size, or 3.7 decades in a rate at 250 °C), and rev-vdW-DF2 by 0.30 eV (59%). A second check judged r²SCAN+rVV10's mean errors by pass marks that we fixed beforehand. Its measurements are mostly of small molecules, and its desorptions mostly of weakly bound ones, near 200 K. The 55 free-energy barriers to desorption from metals were 22% off, mostly too high, which passes, but is no better than guessing one value for all (rev-vdW-DF2 was 30% off, mostly too low, and misses). Without Au and Ag r²SCAN+rVV10's error is 32%, which would miss. The 31 on bare oxides and graphite were 18% off, which passes (rev-vdW-DF2 was 29% off, and misses). The 20 prefactors of desorption were 1.5 decades off, mostly too high, which only just passes, but is no better than guessing one value for all. The 16 free-energy barriers to a first reaction on metals were 26% off, mostly too low, which misses (rev-vdW-DF2 was 26% off, mostly too low, and misses). The 14 free-energy barriers to a layer's decomposition on metals were 51% off, mostly too high, which misses, and is no better than guessing one value for all (rev-vdW-DF2 was 50% off, and misses). The worst was four times too high, in a perfect layer that left its fragments no free site, and 3 more layers gave no value. The 10 chances that a precursor reacts at a collision were 4.2 decades off, too high in 8, which misses, and is no better than guessing one value for all (rev-vdW-DF2 was 4.0 decades off, too high in 8, and misses). About half of those references are our estimates from the dose that saturates a face, whereas the calculation is for its best site. The 12 chances that H₂ or CH₄ reacts at a collision with a metal were 1.6 decades off, too high in 12, which passes (rev-vdW-DF2 was 1.0 decades off, too high in 10, and passes). The 43 full layers' densities were 27% off, which misses. On metals the outcome was right for 42 of 43 molecules that react on heating, and 18 of 27 that leave whole, which misses. Another 5 of its slowest cases hadn't ended. No rate was checked for a precursor of Mo, Ru or Hf, on a native oxide, or for any precursor on a layer.", "In r²SCAN+rVV10, 39 bound states moved by 0.02 eV on average (1% of the binding), and by 0.2 eV at most. The tops of 34 fastest reactions moved by 0.11 eV (11% of the barrier): four were lower by 0.1 to 0.5 eV, and three were higher, the worst by 0.8 and 1.2 eV. Once a slower reaction's top fell by 0.5 eV, which made it the fastest. Both searches share their potentials and their rules for sites, so they can miss the same path.", "Outside the rates, energies are electronic ones, extrapolated to no smearing, with no zero-point, thermal or entropy terms and no spin–orbit coupling. They hold for this slab and coverage, and the slab's size wasn't varied for this case.", "The face is one ideal slab, without steps, defects or impurities other than any that its description names, and it carries one such molecule in each cell.", "These are calculated steps on ideal slabs, and no forecast of whether or where a film grows, even where the methods agree. A rule that we built on such steps called 22 of 50 published cases of selective deposition rightly (44%), where always saying “no selectivity” gets 25."], "doubts": ["Some of these results are doubtful; see the notes after them."], "binding": {"value": {"quantity": "adsorption energy, which is negative where it binds. With its sign turned it's the barrier to desorption, if none lies in the way of adsorption", "eV": {"r²SCAN+rVV10": -1.03, "HSE06-D3(BJ)": -1.09, "optB88-vdW": -1.22, "rev-vdW-DF2": -0.9, "ωB97M-V": -1.11}, "agreement": "The slab's 5 methods with dispersion agree on the sign, and span 0.32 eV, or 31% of r²SCAN+rVV10's value."}, "relaxed_poses_above_the_lowest_in_r²SCAN+rVV10_eV": "0.00, 0.04, 0.05, 0.06, 0.09, 0.09, 0.12. These are the relaxations' own energies, before any search for a lower magnetic state.", "held_by": "3 hydrogen bonds between its O and the face's H", "shortest_distances_Å": {"its O to the face's H": 2.17}, "states": {"the surface alone": {"bonded_neighbours_Å": {"H121": "N119 1.01", "H127": "N126 1.01"}, "bader_charges_e": {"H121": 0.34, "H127": 0.34}, "gap_eV": {"r²SCAN+rVV10": 2.89, "HSE06-D3(BJ)": 3.47}, "band_edges_from_the_vacuum_eV": {"r²SCAN+rVV10": {"highest_filled": -5.23, "lowest_empty": -2.34}, "HSE06-D3(BJ)": {"highest_filled": -5.87, "lowest_empty": -2.4}}, "dipole_e_Å": -0.85}, "the free molecule": {"bonded_neighbours_Å": {"Mo145": "O146 1.69, O147 1.69, O154 2.01, O168 2.01, O164 2.22, O150 2.22", "O147": "Mo145 1.69"}, "bader_charges_e": {"Mo145": 2.76, "O147": -0.8}, "homo_lumo_gap_eV": {"r²SCAN+rVV10": 3.36, "HSE06-D3(BJ)": 4.21}}, "the bound molecule": {"bonded_neighbours_Å": {"H121": "N119 1.01", "H127": "N126 1.01", "Mo145": "O146 1.69, O147 1.70, O154 2.00, O168 2.01, O150 2.20, O164 2.20", "O147": "Mo145 1.70"}, "bader_charges_e": {"H121": 0.37, "H127": 0.38, "Mo145": 2.77, "O147": -0.85, "sum over the atoms from the gas": -0.02}, "gap_eV": {"r²SCAN+rVV10": 1.94, "HSE06-D3(BJ)": 2.92}, "dipole_e_Å": -0.73}}, "vibrations": {"method": "r²SCAN+rVV10, harmonic, with imaginary wavenumbers written as negative", "moving_atoms": "C10H15MoO6", "zero_point_energy_less_the_reactants_eV": 0.02, "wavenumbers_per_cm": [3471, 3203, 3193, 3141, 3140, 3137, 3134, 3098, 3086, 3084, 3081, 3030, 3022, 3016, 3010, 1626, 1608, 1554, 1545, 1483, 1479, 1472, 1469, 1461, 1459, 1452, 1442, 1411, 1403, 1384, 1382, 1378, 1372, 1296, 1291, 1206, 1200, 1083, 1052, 1048, 1046, 1042, 1032, 1031, 1030, 1026, 986, 963, 961, 959, 956, 949, 800, 797, 717, 683, 674, 660, 652, 569, 564, 546, 544, 460, 447, 423, 409, 380, 307, 287, 273, 264, 257, 249, 235, 215, 202, 186, 176, 169, 165, 161, 148, 132, 128, 111, 85, 71, 62, 54, 47, 29, 27, 22, 12, -5]}, "positions_Å": "N119 1.89 6.32 16.94; H121 2.55 5.75 17.45; N126 4.55 4.51 16.92; H127 3.73 4.25 17.45; Mo145 2.10 4.59 20.91; O146 3.33 4.17 22.00; O147 2.86 4.67 19.39; C148 -2.22 5.15 19.88; C149 -0.93 4.41 20.03; O150 0.13 5.08 20.06; C151 -0.95 3.00 20.14; C152 0.18 2.25 20.41; C153 0.17 0.76 20.35; O154 1.32 2.76 20.75; H155 -2.96 4.57 19.33; H156 -2.04 6.11 19.39; H157 -2.62 5.35 20.88; H158 -1.88 2.48 19.95; H159 0.39 0.36 21.34; H160 -0.79 0.38 19.99; H161 0.96 0.43 19.68; C162 -0.97 5.55 24.07; C163 0.06 5.80 23.01; O164 0.72 4.80 22.62; C165 0.25 7.10 22.51; C166 1.25 7.44 21.62; C167 1.47 8.84 21.17; O168 2.09 6.59 21.11; H169 -1.41 6.46 24.45; H170 -1.75 4.91 23.65; H171 -0.51 4.99 24.89; H172 -0.38 7.90 22.88; H173 1.38 8.88 20.08; H174 0.75 9.53 21.61; H175 2.48 9.15 21.42"}, "reactions": [{"sort": "addition of the face's N–H to its oxo ligand", "equation": "N–H* + MoO₂(acac)₂ → N–MoO(OH)(acac)₂*", "reacting_bonds": {"where_the_path's_search_began": "at an NH₂ bonded to one Al, with the proton of a neighbour, an NH₂ bonded to one Al", "bonds_to_form": ["H120–O146", "Mo145–N133"], "bonds_to_break": ["N119–H120"]}, "outcome": "One saddle was found on the path. The product has a lower form, which DFT relaxed from another start, and the way to it wasn't calculated. The reaction energy is that form's.", "doubts": ["Some of these results are doubtful; see the notes after them."], "values": [{"quantity": "barrier, from the bound molecule to the highest saddle", "eV": {"r²SCAN+rVV10": 1.24, "HSE06-D3(BJ)": 1.24, "optB88-vdW": 1.28, "rev-vdW-DF2": 1.29, "ωB97M-V": 1.49}, "agreement": "The slab's 5 methods with dispersion span 0.25 eV, or 20% of r²SCAN+rVV10's value."}, {"quantity": "energy of the highest saddle, from the reactants apart", "eV": {"r²SCAN+rVV10": 0.21, "HSE06-D3(BJ)": 0.15, "optB88-vdW": 0.06, "rev-vdW-DF2": 0.4, "ωB97M-V": 0.37}, "agreement": "The slab's 5 methods with dispersion agree on the sign, and span 0.34 eV, or 162% of r²SCAN+rVV10's value."}, {"quantity": "reaction energy with all the products on the surface, from the reactants apart", "eV": {"r²SCAN+rVV10": -0.89, "HSE06-D3(BJ)": -1.06, "optB88-vdW": -1.04, "rev-vdW-DF2": -0.68, "ωB97M-V": -0.93}, "agreement": "The slab's 5 methods with dispersion agree on the sign, and span 0.38 eV, or 43% of r²SCAN+rVV10's value."}], "notes": ["HSE06-D3(BJ)'s values are less sure, since the program warned of the saddle, the path's end and the settled product (dispersion reference change)."], "states": [{"state": "the path's start", "is": "a minimum", "energy_eV": -0.6, "lengths_Å": {"H120–O146": 2.51, "Mo145–N133": 2.04, "N119–H120": 1.01}, "bonded_neighbours_Å": {"N119": "H120 1.01, H134 1.03, H121 1.07, Al89 1.91", "H120": "N119 1.01", "N133": "H135 1.03, Al93 1.92, Mo145 2.04", "Mo145": "O147 1.70, O146 1.72, O150 2.08, O164 2.11, O168 2.26, N133 2.04", "O146": "Mo145 1.72"}, "bader_charges_e": {"N119": -1.42, "H120": 0.41, "N133": -1.63, "Mo145": 2.71, "O146": -0.9, "sum over the atoms from the gas": -0.42}, "gap_eV": {"r²SCAN+rVV10": 2.37, "HSE06-D3(BJ)": 2.76}, "dipole_e_Å": -1.17, "other_bonds_since_the_reactants": "N119–H134 formed, and N133–H134 and Mo145–O154 parted"}, {"state": "the saddle", "is": "a saddle", "energy_eV": 0.21, "lengths_Å": {"H120–O146": 1.09, "Mo145–N133": 1.96, "N119–H120": 1.45}, "angles_deg": {"N119–H120–O146": 157}, "imaginary_wavenumber_per_cm": 181, "bonded_neighbours_Å": {"N119": "H134 1.03, H121 1.04, Al89 1.88", "H120": "O146 1.09", "N133": "H135 1.03, Mo145 1.96, Al93 1.98", "Mo145": "O147 1.69, O146 1.84, O150 2.01, O164 2.10, O168 2.23, N133 1.96", "O146": "H120 1.09, Mo145 1.84"}, "bader_charges_e": {"N119": -1.52, "H120": 0.59, "N133": -1.51, "Mo145": 2.73, "O146": -1.09, "sum over the atoms from the gas": -0.49}, "gap_eV": {"r²SCAN+rVV10": 1.99, "HSE06-D3(BJ)": 2.88}, "dipole_e_Å": -0.93, "other_bonds_since_the_reactants": "N119–H134 formed, and N133–H134 and Mo145–O154 parted"}, {"state": "the path's end", "is": "a minimum", "energy_eV": 0.14, "lengths_Å": {"H120–O146": 0.97, "Mo145–N133": 1.93, "N119–H120": 2.3}, "bonded_neighbours_Å": {"N119": "H134 1.01, H121 1.02, Al89 1.84", "H120": "O146 0.97", "N133": "H135 1.05, Mo145 1.93, Al93 2.01", "Mo145": "O147 1.68, O146 1.94, O150 1.95, O168 2.12, O164 2.21, N133 1.93", "O146": "H120 0.97, Mo145 1.94"}, "bader_charges_e": {"N119": -1.53, "H120": 0.58, "N133": -1.49, "Mo145": 2.71, "O146": -1.13, "sum over the atoms from the gas": -0.44}, "gap_eV": {"r²SCAN+rVV10": 1.92, "HSE06-D3(BJ)": 2.81}, "dipole_e_Å": -0.8, "other_bonds_since_the_reactants": "N119–H134 formed, and N133–H134 and Mo145–O154 parted"}, {"state": "the settled product", "bonded_neighbours_Å": {"N119": "H134 1.01, H121 1.01, Al89 1.81", "H120": "O146 0.96", "N133": "Mo145 1.77, Al93 1.94", "Mo145": "O147 1.75, O146 1.93, O150 2.03, O168 2.16, O164 2.28, N133 1.77", "O146": "H120 0.96, Mo145 1.93"}, "bader_charges_e": {"N119": -1.57, "H120": 0.59, "N133": -1.43, "Mo145": 2.64, "O146": -1.13}, "gap_eV": {"r²SCAN+rVV10": 2.31, "HSE06-D3(BJ)": 2.83}, "dipole_e_Å": -1.07}], "positions_Å": {"the saddle": "Al89 1.79 6.19 15.01; Al93 1.78 9.31 15.16; N119 1.94 6.30 16.88; H120 1.64 6.67 18.25; H121 2.83 5.79 17.06; N133 1.97 9.27 17.13; H134 2.22 7.29 16.87; H135 2.98 9.48 17.19; Mo145 1.57 9.09 19.05; O146 1.67 7.26 19.16; O147 -0.10 9.27 19.10; C148 3.73 12.06 20.61; C149 2.31 12.03 20.13; O150 1.98 11.03 19.37; C151 1.44 13.04 20.46; C152 0.06 13.14 20.05; C153 -0.75 14.29 20.61; O154 -0.50 12.35 19.28; H155 4.40 11.90 19.76; H156 3.90 11.22 21.29; H157 3.98 12.99 21.10; H158 1.82 13.84 21.08; H159 -1.53 13.88 21.26; H160 -0.16 15.00 21.17; H161 -1.28 14.80 19.79; C162 2.11 8.58 23.40; C163 2.59 8.69 21.98; O164 1.70 9.06 21.15; C165 3.92 8.43 21.67; C166 4.46 8.60 20.38; C167 5.93 8.40 20.16; O168 3.78 8.96 19.38; H169 1.30 7.86 23.44; H170 2.91 8.29 24.08; H171 1.70 9.55 23.71; H172 4.58 8.13 22.46; H173 6.47 8.18 21.08; H174 6.09 7.59 19.45; H175 6.36 9.30 19.71", "the settled product": "Al89 1.78 6.19 15.05; Al93 1.79 9.30 15.20; N119 1.83 6.21 16.86; H120 1.59 11.24 20.20; H121 1.91 7.16 17.19; N133 1.87 9.30 17.13; H134 1.25 5.79 17.57; Mo145 2.16 9.30 18.88; O146 1.53 11.08 19.25; O147 3.89 9.50 18.98; C148 4.38 6.99 20.50; C149 3.05 6.51 20.01; O150 2.31 7.32 19.31; C151 2.65 5.21 20.28; C152 1.40 4.59 19.95; C153 1.20 3.18 20.48; O154 0.49 5.12 19.30; H155 5.04 7.19 19.65; H156 4.85 6.25 21.14; H157 4.27 7.94 21.02; H158 3.36 4.61 20.84; H159 0.81 3.24 21.51; H160 0.45 2.66 19.88; H161 2.12 2.61 20.52; C162 2.01 8.62 23.39; C163 1.49 8.70 21.98; O164 2.20 9.35 21.16; C165 0.27 8.07 21.67; C166 -0.35 8.15 20.42; C167 -1.70 7.53 20.23; O168 0.14 8.74 19.41; H169 1.31 8.17 24.08; H170 2.94 8.04 23.38; H171 2.27 9.62 23.73; H172 -0.24 7.54 22.46; H173 -2.15 7.22 21.16; H174 -2.36 8.24 19.72; H175 -1.58 6.66 19.58"}, "notes_on_the_results": {"doubts": ["By the path's start, N133–H134 parted too. The energies include that.", "In the saddle the molecule comes within 2.7 Å of its periodic image, so the values are those of a crowded layer."]}}, {"sort": "exchange of its acac with the face's N–H", "equation": "N–H* + MoO₂(acac)₂ → N–MoO₂(acac)* + Hacac", "outcome": "DFT joined no sound path from the reactants to the product. A proposed top converged to a saddle, which wasn't followed down, and is given as an approximate top. The products were searched for apart. The product has a lower form, which a learned potential found and DFT relaxed, and the way to it wasn't calculated.", "doubts": ["Some of these results are doubtful; see the notes after them."], "values": [{"quantity": "barrier, from the bound molecule to the approximate top", "eV": {"r²SCAN+rVV10": 1.93, "HSE06-D3(BJ)": 1.71, "optB88-vdW": 1.95, "rev-vdW-DF2": 1.94, "ωB97M-V": 1.99}, "agreement": "The slab's 5 methods with dispersion span 0.28 eV, or 15% of r²SCAN+rVV10's value."}, {"quantity": "energy of the approximate top, from the reactants apart", "eV": {"r²SCAN+rVV10": 0.9, "HSE06-D3(BJ)": 0.63, "optB88-vdW": 0.73, "rev-vdW-DF2": 1.04, "ωB97M-V": 0.88}, "agreement": "The slab's 5 methods with dispersion agree on the sign, and span 0.41 eV, or 46% of r²SCAN+rVV10's value."}, {"quantity": "reaction energy with the by-product in the gas, from the reactants apart", "eV": {"r²SCAN+rVV10": 0.08, "HSE06-D3(BJ)": -0.27, "optB88-vdW": 0.03, "rev-vdW-DF2": 0.15, "ωB97M-V": 0.02}, "agreement": "The slab's 5 methods with dispersion disagree on the sign, and span 0.42 eV, about a value near zero."}, {"quantity": "the same, with the product in its settled form", "eV": {"r²SCAN+rVV10": -0.03, "HSE06-D3(BJ)": -0.38, "optB88-vdW": -0.05, "rev-vdW-DF2": 0.05, "ωB97M-V": -0.09}, "agreement": "The slab's 5 methods with dispersion disagree on the sign, and span 0.43 eV."}], "notes": ["HSE06-D3(BJ)'s values are less sure, since the program warned of the approximate top and the settled product (dispersion reference change)."], "states": [{"state": "the approximate top", "lengths_Å": {"H114–O150": 1.12, "Mo145–N113": 2.2, "N113–H114": 1.47, "Mo145–O150": 3.48, "Mo145–O154": 3.26}, "bonded_neighbours_Å": {"N113": "H115 1.02, Al87 1.92, Mo145 2.20", "H114": "O150 1.12", "Mo145": "O146 1.70, O147 1.73, O168 2.06, N113 2.20, N142 2.23, N116 2.23", "O150": "H114 1.12, C149 1.31", "O154": "C152 1.24"}, "bader_charges_e": {"N113": -1.62, "H114": 0.59, "Mo145": 2.64, "O150": -1.25, "O154": -1.26}, "gap_eV": {"r²SCAN+rVV10": 2.55, "HSE06-D3(BJ)": 3.11}, "dipole_e_Å": -1.05}, {"state": "the surface after the step", "is": "a minimum", "lengths_Å": {"Mo145–N129": 1.96, "H132–N142": 1.01, "N129–H132": 3.49}, "bonded_neighbours_Å": {"N129": "H130 1.02, Al92 1.83, Mo145 1.96", "H132": "N142 1.01", "N142": "H132 1.01, H144 1.02, Al96 1.88, Mo145 2.38", "Mo145": "O147 1.71, O146 1.72, O154 2.08, N129 1.96, N142 2.38, N113 2.40"}, "bader_charges_e": {"N129": -1.6, "H132": 0.36, "N142": -1.51, "Mo145": 2.65}, "gap_eV": {"r²SCAN+rVV10": 2.24, "HSE06-D3(BJ)": 2.61}, "band_edges_from_the_vacuum_eV": {"r²SCAN+rVV10": {"highest_filled": -5.85, "lowest_empty": -3.6}, "HSE06-D3(BJ)": {"highest_filled": -6.31, "lowest_empty": -3.7}}, "dipole_e_Å": -1.55, "other_bonds_since_the_reactants": "N113–Mo145, H131–N139 and N142–Mo145 formed, and N129–H131 and Mo145–O150 parted"}, {"state": "the settled product", "bonded_neighbours_Å": {"N129": "H130 1.02, Al92 1.83, Mo145 1.94", "H132": "N142 1.02", "N142": "H144 1.01, H132 1.02, Al96 1.88, Mo145 2.41", "Mo145": "O147 1.72, O146 1.72, O154 2.10, N129 1.94, N113 2.35, N142 2.41"}, "bader_charges_e": {"N129": -1.58, "H132": 0.38, "N142": -1.49, "Mo145": 2.64}, "gap_eV": {"r²SCAN+rVV10": 2.47, "HSE06-D3(BJ)": 2.96}, "dipole_e_Å": -1.31}], "notes_on_the_results": {"doubts": ["Its saddle is DFT's version of a proposed path's top, and wasn't joined to the reactants and the product, so a higher one may lie on the way.", "By the surface after the step, N129–H131 parted too. The energies include that."]}}], "rates": {"about": "Rates are by transition-state theory, from each named method's energies on r²SCAN+rVV10's structures, with a value for each temperature. The spread is the range of the methods' logarithms. rev-vdW-DF2 and optB88-vdW are close kin, so their agreement shows little. Gases are ideal, with their translation, rigid rotation, symmetry number and spin. Calculated vibrations are r²SCAN+rVV10's harmonic ones, of the whole molecule and of the surface's light atoms that it engages. A small imaginary one counts as real, and any under 50 cm⁻¹ is raised to that. Estimated vibrations come from a rule of ours, which turns a gas's rigid motions into soft vibrations and is fitted to calculated ones, so their prefactors are only typical ones. On 919 calculated states, most of them outside that fit, it misses the free energy's thermal part by 12% on average (about 13-fold in a rate at 280 °C), and by far more with bulky ligands, so it's shifted to match a like calculated state where there is one. Every site is taken to cover 0.2 nm², to match the calculated one, to ignore its neighbours and to trap each molecule that strikes it while it's empty. Desorption follows from that by detailed balance. “At once” marks a constant over kT/h, about 10¹³ s⁻¹, where this theory fails and no spread is given. A reaction's rate is how fast an unreacted site is converted for good, if that were its only reaction. A product can fall back until its by-product leaves, or until a further step uses it up, which is assumed to take a second. Only the time that a site spends unreacted is counted, so a rate can exceed that step's. The rate includes the wait for a molecule, so it can't exceed the collisions, and methods that all reach that limit may still differ on the barrier. Tunnelling, other conformers and a weakly bound molecule's free gliding are left out, so the spread isn't the whole error. These are single steps on an ideal face, and not rates of growth.", "celsius": [150, 250, 350, 450], "gas_pressure_Pa": 10, "log10_collisions_with_a_site_per_second": [4.2, 4.1, 4.1, 4.0], "the_whole_molecule": {"vibrations": "calculated", "entropy_of_adsorption_J_per_mol_K_at_250_C_and_1_bar": -214, "desorption": {"log10_prefactor_per_second_at_250_C": 19.1, "arrhenius_activation_energy_eV_at_250_C": {"r²SCAN+rVV10": 0.93, "rev-vdW-DF2": 0.79, "optB88-vdW": 1.12, "HSE06-D3(BJ)": 0.99, "ωB97M-V": 1.01}, "log10_rate_constant_per_second": {"r²SCAN+rVV10": [8.0, 10.2, 11.6, 12.6], "rev-vdW-DF2": [9.6, 11.4, 12.6, "at once"], "optB88-vdW": [5.7, 8.3, 10.0, 11.2], "HSE06-D3(BJ)": [7.3, 9.6, 11.1, 12.2], "ωB97M-V": [7.0, 9.3, 10.9, 12.0], "spread": [3.9, 3.1, 2.6, null]}}, "log10_share_of_sites_taken_if_it_did_not_react": {"r²SCAN+rVV10": [-3.9, -6.1, -7.5, -8.5], "rev-vdW-DF2": [-5.4, -7.3, -8.6, -9.5], "optB88-vdW": [-1.6, -4.2, -6.0, -7.2], "HSE06-D3(BJ)": [-3.2, -5.5, -7.0, -8.1], "ωB97M-V": [-2.9, -5.2, -6.8, -7.9], "spread": [3.8, 3.1, 2.6, 2.3]}}, "reactions": [{"equation": "N–H* + MoO₂(acac)₂ → N–MoO(OH)(acac)₂*", "note": "By r²SCAN+rVV10 at 250 °C its product mostly falls back, so its rate rests on the assumed further step, and would be higher if that is quicker.", "vibrations": "calculated and estimated", "over_its_transition_state_from_the_bound_molecule": {"log10_prefactor_per_second_at_250_C": 12.3, "arrhenius_activation_energy_eV_at_250_C": {"r²SCAN+rVV10": 1.22, "rev-vdW-DF2": 1.27, "optB88-vdW": 1.26, "HSE06-D3(BJ)": 1.22, "ωB97M-V": 1.47}, "log10_rate_constant_per_second": {"r²SCAN+rVV10": [-2.2, 0.5, 2.4, 3.8], "rev-vdW-DF2": [-2.9, 0.0, 2.0, 3.4], "optB88-vdW": [-2.8, 0.1, 2.1, 3.5], "HSE06-D3(BJ)": [-2.3, 0.5, 2.4, 3.8], "ωB97M-V": [-5.2, -1.9, 0.4, 2.0], "spread": [3.0, 2.4, 2.0, 1.8]}}, "log10_reverse_rate_constant_per_second": {"r²SCAN+rVV10": [0.0, 2.5, 4.2, 5.5], "rev-vdW-DF2": [0.4, 2.8, 4.4, 5.7], "optB88-vdW": [0.0, 2.5, 4.2, 5.4], "HSE06-D3(BJ)": [-1.3, 1.4, 3.3, 4.7], "ωB97M-V": [-2.3, 0.6, 2.6, 4.1], "spread": [2.7, 2.2, 1.8, 1.6]}, "log10_rate_of_first_reaching_its_product_per_site_per_second": {"r²SCAN+rVV10": [-6.1, -5.5, -5.1, -4.8], "rev-vdW-DF2": [-8.3, -7.3, -6.6, -6.1], "optB88-vdW": [-4.4, -4.1, -3.9, -3.7], "HSE06-D3(BJ)": [-5.4, -5.0, -4.6, -4.4], "ωB97M-V": [-8.1, -7.1, -6.4, -5.9], "spread": [3.9, 3.2, 2.7, 2.4]}, "log10_rate_per_site_per_second_if_it_were_the_only_reaction": {"r²SCAN+rVV10": [-6.4, -8.0, -9.3, -10.2], "rev-vdW-DF2": [-8.8, -10.1, -11.0, -11.7], "optB88-vdW": [-4.7, -6.6, -8.1, -9.2], "HSE06-D3(BJ)": [-5.5, -6.4, -8.0, -9.0], "ωB97M-V": [-8.1, -7.8, -9.1, -10.0], "spread": [4.1, 3.7, 3.0, 2.7]}}, {"equation": "N–H* + MoO₂(acac)₂ → N–MoO₂(acac)* + Hacac", "note": "An approximate top stands in for its transition state, so its rate is rough.", "vibrations": "calculated", "over_its_transition_state_from_the_bound_molecule": {"log10_prefactor_per_second_at_250_C": 11.7, "arrhenius_activation_energy_eV_at_250_C": {"r²SCAN+rVV10": 1.83, "rev-vdW-DF2": 1.85, "optB88-vdW": 1.86, "HSE06-D3(BJ)": 1.62, "ωB97M-V": 1.9}, "log10_rate_constant_per_second": {"r²SCAN+rVV10": [-10.1, -5.9, -3.1, -1.1], "rev-vdW-DF2": [-10.3, -6.1, -3.2, -1.2], "optB88-vdW": [-10.4, -6.2, -3.3, -1.2], "HSE06-D3(BJ)": [-7.6, -3.9, -1.4, 0.4], "ωB97M-V": [-10.9, -6.6, -3.7, -1.5], "spread": [3.3, 2.7, 2.3, 1.9]}}, "log10_chance_that_a_colliding_molecule_reacts_before_it_leaves": {"r²SCAN+rVV10": [-18.2, -16.1, -14.7, -13.6], "rev-vdW-DF2": [-19.9, -17.5, -15.9, -14.7], "optB88-vdW": [-16.2, -14.5, -13.3, -12.5], "HSE06-D3(BJ)": [-14.9, -13.5, -12.5, -11.7], "ωB97M-V": [-17.9, -15.9, -14.5, -13.5], "spread": [5.0, 4.0, 3.4, 3.0]}, "log10_rate_per_site_per_second_if_it_were_the_only_reaction": {"r²SCAN+rVV10": [-14.0, -12.0, -10.6, -9.6], "rev-vdW-DF2": [-15.7, -13.4, -11.8, -10.6], "optB88-vdW": [-12.0, -10.4, -9.3, -8.4], "HSE06-D3(BJ)": [-10.8, -9.4, -8.4, -7.7], "ωB97M-V": [-13.8, -11.8, -10.5, -9.5], "spread": [4.9, 4.0, 3.4, 2.9]}}]}, "notes_on_the_results": {"doubts": ["The slab is undoped, so the field of the crystal's spontaneous polarisation isn't screened by carriers. Its lowest empty level lies at its back, which narrows its gap and can take an adsorbate's electron.", "The bound molecule comes within 2.6 Å of its periodic image, so its energy includes that contact.", "D3's coefficients for Mo switch near these structures, by a step of about 0.14 eV for each such atom, so HSE06-D3(BJ)'s values are less sure."]}, "run_times": ["placing of the adsorbate's starts, by geometry alone: 8 s on 4 vCPUs (Intel Xeon).", "relaxations with a learned potential, and not DFT, 2 runs (175 atoms): 3 to 68 s each on one shared H100.", "anneals by molecular dynamics, and relaxations with a learned potential, and not DFT, 3 runs (160 to 175 atoms): 49 to 86 s each on one shared H100.", "search for poses with the learned potential PET-MAD-S 1.6.0 and D3 (175 atoms): 1,847 s on 16 vCPUs (Intel Xeon).", "r²SCAN+rVV10 relaxation, with the learned potential PET-MAD choosing the steps, 16 runs (144 to 175 atoms): 33 to 239 s each on 16 vCPUs (AMD EPYC, Intel Xeon).", "r²SCAN+rVV10 single point, with a search for lower electronic states, 15 runs (144 to 175 atoms): 42 to 456 s each on 16 vCPUs (AMD EPYC, Intel Xeon).", "r²SCAN+rVV10 relaxation of a molecule in the DFT code, with the learned potential PET-MAD choosing the steps (31 atoms): 45 s on 16 vCPUs (AMD EPYC).", "r²SCAN+rVV10 single point of a molecule in the DFT code, with a search for lower electronic states (31 atoms): 78 s on 16 vCPUs (AMD EPYC).", "search for the step's paths with the learned potential PET-MAD and D3(BJ), 2 runs (175 atoms): 6,144 to 10,224 s each on 32 vCPUs (AMD EPYC).", "first guesses at the step's saddles with the learned potential PET-MAD and D3(BJ), 2 runs (175 atoms): 533 to 669 s each on 16 vCPUs (AMD EPYC).", "searches for saddles and their ends with a learned potential, and not DFT, 6 runs (175 atoms): 79 to 626 s each on one shared H100.", "turning groups about their bonds, with no energies, 2 runs: 4 to 6 s each on 4 vCPUs (AMD EPYC).", "checks of the proposed structures with the learned potential PET-MAD and D3(BJ), 2 runs (175 atoms): 498 to 953 s each on 8 vCPUs (AMD EPYC, Intel Xeon).", "r²SCAN+rVV10 search for saddles and their ends in the DFT code, with the learned potential PET-MAD choosing the steps, 2 runs (175 atoms): 1,348 to 11,514 s each on 32 vCPUs (AMD EPYC, Intel Xeon).", "r²SCAN+rVV10 search for saddles and their ends in the DFT code, with the learned potential PET-MAD choosing the steps, 4 runs (175 atoms): 473 to 3,369 s each on 16 vCPUs (AMD EPYC, Intel Xeon).", "rev-vdW-DF2 single point, with a search for lower electronic states, 8 runs (144 to 175 atoms): 38 to 134 s each on 16 vCPUs (AMD EPYC, Intel Xeon).", "optB88-vdW single point, with a search for lower electronic states, 8 runs (144 to 175 atoms): 39 to 173 s each on 16 vCPUs (AMD EPYC, Intel Xeon).", "HSE06-D3(BJ) single point, with a search for lower electronic states, 7 runs (160 to 175 atoms): 158 to 587 s each on 16 vCPUs (AMD EPYC, Intel Xeon).", "ωB97M-V single point, with a search for lower electronic states, 7 runs (160 to 175 atoms): 446 to 1,864 s each on 16 vCPUs (AMD EPYC, Intel Xeon).", "rev-vdW-DF2 single point of a molecule in the DFT code, with a search for lower electronic states (31 atoms): 27 s on 16 vCPUs (AMD EPYC).", "optB88-vdW single point of a molecule in the DFT code, with a search for lower electronic states (31 atoms): 25 s on 16 vCPUs (AMD EPYC).", "HSE06-D3(BJ) single point of a molecule in the DFT code, with a search for lower electronic states (31 atoms): 61 s on 16 vCPUs (AMD EPYC).", "ωB97M-V single point of a molecule in the DFT code, with a search for lower electronic states (31 atoms): 420 s on 16 vCPUs (Intel Xeon).", "HSE06-D3(BJ) single point, with a search for lower electronic states (144 atoms): 11 s on one H200.", "ωB97M-V single point, with a search for lower electronic states (144 atoms): 26 s on one H200.", "rev-vdW-DF2 single points on 3 structures in the DFT code, with a search for lower electronic states (175 atoms): 126 s on 16 vCPUs (AMD EPYC).", "optB88-vdW single points on 3 structures in the DFT code, with a search for lower electronic states (175 atoms): 129 s on 16 vCPUs (AMD EPYC).", "HSE06-D3(BJ) single points on 3 structures in the DFT code, with a search for lower electronic states (175 atoms): 564 s on 16 vCPUs (AMD EPYC).", "ωB97M-V single points on 3 structures in the DFT code, with a search for lower electronic states (175 atoms): 1,959 s on 16 vCPUs (AMD EPYC).", "search for the lowest product with the learned potential PET-MAD and D3(BJ) (175 atoms): 852 s on 16 vCPUs (Intel Xeon).", "r²SCAN+rVV10 relaxation of a molecule in the DFT code, with the learned potential PET-MAD choosing the steps (15 atoms): 179 s on 8 vCPUs (Intel Xeon).", "r²SCAN+rVV10 single point of a molecule in the DFT code, with a search for lower electronic states (15 atoms): 175 s on 8 vCPUs (Intel Xeon).", "r²SCAN+rVV10 search near a path's top in the DFT code, with the learned potential PET-MAD choosing the steps (175 atoms): 284 s on 16 vCPUs (AMD EPYC).", "rev-vdW-DF2 single point of a molecule in the DFT code, with a search for lower electronic states (15 atoms): 134 s on 8 vCPUs (Intel Xeon).", "optB88-vdW single point of a molecule in the DFT code, with a search for lower electronic states (15 atoms): 89 s on 8 vCPUs (Intel Xeon).", "HSE06-D3(BJ) single point of a molecule in the DFT code, with a search for lower electronic states (15 atoms): 114 s on 8 vCPUs (Intel Xeon).", "ωB97M-V single point of a molecule in the DFT code, with a search for lower electronic states (15 atoms): 254 s on 8 vCPUs (Intel Xeon).", "r²SCAN+rVV10 force constants by finite differences in the DFT code, 28 runs (31 to 175 atoms): 147 to 1,734 s each on 16 vCPUs (AMD EPYC, Intel Xeon).", "r²SCAN+rVV10 force constants by finite differences in the DFT code (15 atoms): 1,490 s on 8 vCPUs (Intel Xeon)."]}